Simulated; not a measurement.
{"title": "HF breaking the Ge–Ge dimer bond of (*Ge)₂(*GeH)GeF, with NH₃ as the proton's relay, on Ge(100)-(2×1), with one H on each dimer atom", "sort": "cleavage of a dimer bond", "process": "chemical etching, by neutral molecules or atoms in a vacuum, with no ions, light or solvent", "equation": "(*Ge)₂(*GeH)GeF + HF(g) + NH₃(g) → (*Ge)₂GeF₂ + *GeH₂ + NH₃(g)", "notation": "A star marks an atom that is bound to the rest of the solid, a dot a dangling bond, and (g) one molecule or atom in the gas.", "surface": "Ge(100)-(2×1), with one H on each dimer atom. On the reacting Ge atom, F took the place of H.", "molecules": ["HF, hydrogen fluoride", "NH₃, ammonia"], "series": [{"series": "A molecule breaks one of a surface atom's bonds (the etchant: HF; the surface: Ge(100)-(2×1), with one H on each dimer atom; the site: 1; the bond: to *GeH (a dimer bond); the atom's end groups: F; the atom's bonds to the solid: 3)", "what_changes": "the proton's relay", "here": "NH₃"}, {"series": "A molecule breaks one of a surface atom's bonds (the etchant: HF; the proton's relay: NH₃; the surface: Ge(100)-(2×1), with one H on each dimer atom; the site: 1; the atom's end groups: F; the atom's bonds to the solid: 3; the kind of bond: one to the solid)", "what_changes": "the bond", "here": "to *GeH (a dimer bond)"}, {"series": "A molecule breaks one of a surface atom's bonds (the etchant: HF; the proton's relay: NH₃; the atom's end groups: F; the atom's bonds to the solid: 3; the kind of bond: one to the solid)", "what_changes": "the surface and its site, and where an atom has unlike bonds the one that breaks", "here": "Ge(100)-(2×1), with one H on each dimer atom; site 1; (*Ge)₂(*GeH)GeF; bond to *GeH (a dimer bond)"}, {"series": "A molecule breaks one of a surface atom's bonds (the etchant: HF; the proton's relay: NH₃; the surface: Ge(100)-(2×1), with one H on each dimer atom; the site: 1; the atom's end groups at first: F; the kind of bond: one to the solid; the earlier steps' gas: HF)", "what_changes": "the number of earlier steps on that atom, and where an atom has unlike bonds the one that breaks", "here": "0, (*Ge)₂(*GeH)GeF, bond to *GeH (a dimer bond)"}], "method": {"slab": "The slab was cut from the bulk crystal, with 7 atomic layers and an H-capped back. The lowest 2 layers and their H are held. For this record DFT relaxed all but the 32 held atoms of the slab's 80 (Ge₅₆H₂₃F), in a periodic cell of 11.31 by 11.31 Å at 90° (1.28 nm²) that is 27.5 Å high. The cell's sides and the held atoms' places were set beforehand, with our DFT code, another plane-wave PAW code.", "dft": "Plane-wave PAW DFT in VASP 6.6.1, with a cutoff of 500 eV, a 2×2 mesh of k-points shifted from Γ by 0.5 and 0.5 of a step, Gaussian smearing of 0.01 eV and a dipole correction. Each gas is one molecule in a box, at the same cutoff. The PAW datasets are VASP's F_GW_new, Ge_GW, Ge_d, H_GW and N_GW_new, whose projectors are applied in real space on slabs. Of an element's two, the one with the d shell as valence is for its atoms in the bonds that the search named, those that leave, those bound to N, O or F before the step, and a gas's. Structures were converged on r²SCAN+rVV10's own forces, to 0.045 eV/Å unless a doubt says otherwise, by our optimiser, in which a learned potential only chooses the next point. Each energy is then a single point from a fresh start, with its total moment held at a whole number. Where a closed shell on a slab had orbitals that polarise easily, or a narrow gap, a start with opposed moments was tried too, and a triplet if that won, if the gap was narrow or, in r²SCAN+rVV10, if one atom had filled and empty levels close together. A molecule with a small gap was tried at other total moments. Other methods began from r²SCAN+rVV10's moments, and on a slab kept an open shell's total. The lowest state is given, and that search can miss a lower one. The values in HSE06-D3(BJ), rev-vdW-DF2 and RPBE are such single points on r²SCAN+rVV10's structures, and not those methods' own minima or saddles. RPBE has no dispersion term, so can put a state that dispersion binds, as it does a large adsorbed molecule, far too high. Short launches in RPBE start each run, seed its spins, and print the charges of r²SCAN+rVV10's orbitals, which they then hold still. Their energies and forces, of which VASP can warn, aren't used. HSE06's exact exchange is on VASP's coarser grid (PRECFOCK = Fast), which by an estimate puts about 1% of such cases off by 0.02 to 0.05 eV, or over 10% of a small value.", "search": "Paths were searched with the potential PET-MAD (PET-MAD-S 1.6, learned from r²SCAN without spin), with D3(BJ) added. From 1 choice of reacting atoms it relaxed 179 poses with the bonds half made, tried to climb from 26 of them to saddles, and drove the bonds from 16 other starts, and found 33 paths, repeats included. 5 of the lowest paths were then tried in DFT. The record gives one that runs downhill from the gas if there is one, and otherwise the lowest, preferring those without side reactions. Each saddle has a negative curvature in DFT, and was followed down on both sides. A lower path, or another reaction altogether, may exist. Any barrier between the gas and the path's start wasn't searched for in DFT. Beside those counts, a second search from 40 new starts, with another learned potential, offered DFT two further paths. The lowest product was also sought by a second search, from new starts. DFT also relaxed an adsorbed form that an earlier search had met on this surface, for this step or another. That gave the adsorbed complex.", "clusters": "A value “on a cluster” is the slab's in HSE06-D3(BJ), plus the named method's less HSE06-D3(BJ)'s on H17F2Ge9N, which is cut from each structure around the reacting atoms, with H on its 12 cut bonds. A gas is its own cluster. Those runs are PySCF's, all-electron and scalar-relativistic (X2C), with density fitting and no counterpoise correction. The functionals are in x2c-TZVPPall with added diffuse functions, and the VV10 and rVV10 terms are evaluated on densities that were converged without them. Whatever the cluster leaves out, such as most of a molecule's binding by dispersion, stays the hybrid's. As a test of the cut, the change from r²SCAN+rVV10 to HSE06-D3(BJ) in the barrier differs by 0.04 eV between cluster and slab, or 5% of that value. In six steps of deposition, ωB97M-V's values on a cluster lay a mean 0.07 eV (6%) from its values on the whole slab in our DFT code, mostly binding more, and 0.19 eV (25%) for one adsorption.", "zero_point_terms": "They are harmonic, from the vibrations of 14 atoms at and around the reacting bonds, with all the others held. DFT's are from central differences of 0.03 Å, which soften the turning of an X–H, so that a free H₂'s or HF's reads up to about 200i cm⁻¹. "}, "known_errors": ["Where 17 saddles from the same search were set against experiments, mostly for small molecules on silicon and metals, r²SCAN+rVV10's energy from the gas was off by 0.38 eV on average (70% of their mean size), and too low in 16. Against seven measured activation energies of eliminations from silanes, halodisilanes and germanes in the gas, r²SCAN+rVV10 with zero-point terms was off by 0.18 eV on average (8%), and missed our mark on the changes between like reactions (0.28 eV off, or about 100% of their mean size). On those molecules ωB97M-V (7%) and CCSD(T) (5%) met our marks. The highest step of one atom's removal didn't predict the measured activation energies of eight whole etches of Si and SiO₂, and missed our mark. Three of those, all by halogens or their atoms, had a stage for which no path to a stable product was found, and the other five were off by 0.8 eV on average (about 80%). These checks, and any counts of repeated searches, are from calculations in our DFT code, another code. The quickest 26 of 28 steps that were searched afresh in both codes had the same sort of outcome, though in one a search found only a part of the path. Their r²SCAN+rVV10 barriers and other energies differed by a mean 0.018 eV (under 2%), and by at most 0.05 eV but for two reaction energies (0.13 and 0.28 eV), whose searches probably found different products. The other 2 weren't compared.", "In a random 44 steps with a whole barrier, a harder search from another seed moved that by a mean 0.04 eV (3%), and lowered no highest saddle by over 0.05 eV, but in two it found only a barrier 0.3 or 0.5 eV (5 or 48%) higher. Of eight with a partial or stray path, it lowered one by 1.05 eV (75% of those barriers' mean). Of 11 with no barrier, it gave a saddle in one. ", "Energies are electronic ones, extrapolated to no smearing, with no zero-point, thermal or entropy terms and no spin–orbit coupling. They hold for this slab and coverage, and the slab's size wasn't varied for this case."], "reacting_bonds": {"mechanism_searched": "The reacting Ge atom gains F, and the Ge atom from which it parts gains H. The proton goes by way of NH₃, which takes it and gives up one of its own.", "site_and_mechanism": "by a relay", "bonds_to_form": ["Ge49–F81", "N83–H82", "Ge52–H84"], "bonds_to_break": ["F81–H82", "N83–H84", "Ge49–Ge52"]}, "outcome": "Three saddles were found on the path.", "values": [{"quantity": "barrier", "definition": "The energy of saddle 2 less that of the adsorbed complex. It's the path's largest rise from a minimum to a later saddle. The path itself starts 0.32 eV above the latter, and no barrier between those two was calculated. Each method takes its own largest such value, among the sound states that it calculated, so in ωB97M-V on a cluster it's from the adsorbed complex to saddle 1.", "eV": {"r²SCAN+rVV10": 0.84, "HSE06-D3(BJ)": 0.9, "rev-vdW-DF2": 0.79, "RPBE": 0.85, "ωB97M-V on a cluster": 0.9}, "agreement": "The slab's 3 methods with dispersion span 0.11 eV, or 13% of r²SCAN+rVV10's value.", "zero_point_term_to_add_eV": {"r²SCAN+rVV10": 0.03}}, {"quantity": "saddle's energy from the gas", "definition": "The energy of saddle 2 less that of the reactants apart. It's negative where the saddle lies below the gas's level. Each method takes its own largest such value, among the sound states that it calculated, so in HSE06-D3(BJ) and ωB97M-V on a cluster it's from the reactants apart to saddle 1.", "eV": {"r²SCAN+rVV10": -0.42, "HSE06-D3(BJ)": -0.22, "rev-vdW-DF2": -0.4, "RPBE": 0.48, "ωB97M-V on a cluster": -0.14}, "agreement": "The slab's 3 methods with dispersion agree on the sign, and span 0.20 eV, or 48% of r²SCAN+rVV10's value. RPBE, without dispersion, has the opposite sign to r²SCAN+rVV10.", "zero_point_term_to_add_eV": {"r²SCAN+rVV10": 0.17}}, {"quantity": "reverse barrier", "definition": "The energy of saddle 2 less that of the path's end. It's the largest such rise on the way back from the path's end. Each method takes its own largest such value, among the sound states that it calculated, so in ωB97M-V on a cluster it's from the path's end to saddle 1.", "eV": {"r²SCAN+rVV10": 0.53, "HSE06-D3(BJ)": 0.53, "rev-vdW-DF2": 0.4, "RPBE": 0.55, "ωB97M-V on a cluster": 0.78}, "agreement": "The slab's 3 methods with dispersion span 0.13 eV, or 25% of r²SCAN+rVV10's value.", "zero_point_term_to_add_eV": {"r²SCAN+rVV10": 0.1}}, {"quantity": "largest rise", "definition": "Each method's own largest rise from one state to a later one, between the reactants and the products, among the states that it calculated. In r²SCAN+rVV10 it's from the adsorbed complex to saddle 2.", "eV": {"r²SCAN+rVV10": 0.84, "HSE06-D3(BJ)": 0.9, "rev-vdW-DF2": 0.79, "RPBE": 0.85, "ωB97M-V on a cluster": 0.9}, "agreement": "The slab's 3 methods with dispersion span 0.11 eV, or 13% of r²SCAN+rVV10's value.", "zero_point_term_to_add_eV": {"r²SCAN+rVV10": 0.03}}, {"quantity": "adsorption energy", "definition": "The energy of the adsorbed complex less that of the reactants apart. It's negative where the gas binds, before it reacts. Only places near the reacting sites were searched.", "eV": {"r²SCAN+rVV10": -1.26, "HSE06-D3(BJ)": -1.13, "rev-vdW-DF2": -1.19, "RPBE": -0.37, "ωB97M-V on a cluster": -1.04}, "agreement": "The slab's 3 methods with dispersion agree on the sign, and span 0.13 eV, or 10% of r²SCAN+rVV10's value. RPBE, without dispersion, has the same sign as r²SCAN+rVV10.", "zero_point_term_to_add_eV": {"r²SCAN+rVV10": 0.15}}, {"quantity": "reaction energy", "definition": "The energy of the products apart less that of the reactants apart. It's negative where the step releases energy. The surface after was relaxed from this path's end, and may not be in its lowest form.", "eV": {"r²SCAN+rVV10": -0.66, "HSE06-D3(BJ)": -0.5, "rev-vdW-DF2": -0.54, "RPBE": -0.16, "ωB97M-V on a cluster": -0.65}, "agreement": "The slab's 3 methods with dispersion agree on the sign, and span 0.16 eV, or 24% of r²SCAN+rVV10's value. RPBE, without dispersion, has the same sign as r²SCAN+rVV10.", "zero_point_term_to_add_eV": {"r²SCAN+rVV10": 0.01}}, {"quantity": "reaction energy before anything leaves", "definition": "The energy of the path's end less that of the reactants apart.", "eV": {"r²SCAN+rVV10": -0.95, "HSE06-D3(BJ)": -0.76, "rev-vdW-DF2": -0.79, "RPBE": -0.08, "ωB97M-V on a cluster": -0.91}, "agreement": "The slab's 3 methods with dispersion agree on the sign, and span 0.19 eV, or 20% of r²SCAN+rVV10's value. RPBE, without dispersion, has the same sign as r²SCAN+rVV10.", "zero_point_term_to_add_eV": {"r²SCAN+rVV10": 0.07}}, {"quantity": "desorption energy of what leaves", "definition": "The energy of the products apart less that of the path's end. It includes the surface's relaxation afterwards, and no barrier to it was searched for.", "eV": {"r²SCAN+rVV10": 0.28, "HSE06-D3(BJ)": 0.26, "rev-vdW-DF2": 0.26, "RPBE": -0.08, "ωB97M-V on a cluster": 0.26}, "agreement": "The slab's 3 methods with dispersion agree on the sign, and span 0.02 eV, or 7% of r²SCAN+rVV10's value. RPBE, without dispersion, has the opposite sign to r²SCAN+rVV10.", "zero_point_term_to_add_eV": {"r²SCAN+rVV10": -0.06}}], "rate_constants": {"about": "log₁₀ of rates in s⁻¹ over one saddle at one site, by harmonic transition-state theory. Each takes its method's energies, and r²SCAN+rVV10's quantum vibrations of the atoms that the zero-point terms cover, with those under 50 cm⁻¹ raised to that. The spread is that of the methods with dispersion. It isn't the whole error, since tunnelling, other paths, anharmonic motion and the other atoms' entropy are left out. None is given where a barrier is too low for the theory, or from a molecule that the method binds by under 3kT. They haven't been checked against measurements, and aren't rates of growth or etching.", "tables": [{"of": "From the adsorbed complex over saddle 2. The molecule can desorb instead, so this doesn't rank gases by how readily they react. In ωB97M-V on a cluster another of the path's rises is larger, so there the step can be slower than this.", "rates": [{"celsius": 25, "log10_per_second": {"r²SCAN+rVV10": -2.0, "HSE06-D3(BJ)": -2.9, "rev-vdW-DF2": -1.1, "RPBE": -2.1, "ωB97M-V on a cluster": -1.6}, "spread_in_decades": 1.8}, {"celsius": 250, "log10_per_second": {"r²SCAN+rVV10": 4.5, "HSE06-D3(BJ)": 3.9, "rev-vdW-DF2": 5.0, "RPBE": 4.4, "ωB97M-V on a cluster": 4.7}, "spread_in_decades": 1.1}, {"celsius": 600, "log10_per_second": {"r²SCAN+rVV10": 7.9, "HSE06-D3(BJ)": 7.6, "rev-vdW-DF2": 8.2, "RPBE": null, "ωB97M-V on a cluster": 8.0}, "spread_in_decades": 0.6}]}, {"of": "Backwards from the path's end over saddle 2. The molecule can desorb instead, so this doesn't rank gases by how readily they react. In ωB97M-V on a cluster another of the path's rises is larger, so there the step can be slower than this.", "rates": [{"celsius": 25, "log10_per_second": {"r²SCAN+rVV10": 1.6, "HSE06-D3(BJ)": 1.6, "rev-vdW-DF2": 3.8, "RPBE": null, "ωB97M-V on a cluster": -1.3}, "spread_in_decades": 5.1}, {"celsius": 250, "log10_per_second": {"r²SCAN+rVV10": 6.1, "HSE06-D3(BJ)": 6.1, "rev-vdW-DF2": 7.4, "RPBE": null, "ωB97M-V on a cluster": 4.5}, "spread_in_decades": 2.9}]}]}, "notes": ["Where two minima follow each other on the path, the saddle between them wasn't located. They can differ in conformation or in bonding.", "A separate search over sites and conformers found no product of this equation alone that lies more than 0.05 eV below this path's."], "states": {"about": "All of these are r²SCAN+rVV10's, unless a key names another method. An atom's number is its place in the cell, and a bonded neighbour is any atom within about 1.3 times the sum of the covalent radii, which at a saddle can be a mere contact. Energies count from the surface before the step, with any arriving gas far away. An imaginary wavenumber is from DFT's curvature along a direction that the optimiser's model gave, so its size is roughly a lower limit. Stiff vibrations are the harmonic ones above 1300 cm⁻¹, of the atoms around the reacting bonds alone. A slab's gap and edges are those of the whole thin slab at its k-points, surface states and underside included, so they aren't the material's own. Those points omit Γ, so they can overstate even the slab's gap, and serve only to compare states. Where a molecule has no bound empty level, its LUMO is a state of its box. The dipole is the whole cell's, and is positive where its positive end is on top. Bader's charges are left out where their basins were doubtful, and on a slab with covalent bonds between like atoms, where their signs can mislead. Hirshfeld's are on another scale, and are usually several times smaller. ", "in_order": [{"state": "the surface before the step", "is": "a minimum", "lengths_Å": {"Ge49–Ge52": 2.51}, "stiff_vibrations_per_cm": [2065], "bonded_neighbours_Å": {"Ge49": "F80 1.77, Ge41 2.45, Ge42 2.45, Ge52 2.51", "Ge52": "H75 1.54, Ge45 2.45, Ge44 2.45, Ge49 2.51"}, "hirshfeld_charges_e": {"Ge49": 0.18, "Ge52": 0.06}, "gap_eV": {"r²SCAN+rVV10": 1.39, "HSE06-D3(BJ)": 1.75}, "band_edges_from_the_vacuum_eV": {"r²SCAN+rVV10": {"highest_filled": -5.22, "lowest_empty": -3.83}, "HSE06-D3(BJ)": {"highest_filled": -5.41, "lowest_empty": -3.66}}, "dipole_e_Å": -0.24}, {"state": "the first arriving gas", "is": "a molecule of HF", "lengths_Å": {"F81–H82": 0.92}, "stiff_vibrations_per_cm": [4055], "bonded_neighbours_Å": {"F81": "H82 0.92", "H82": "F81 0.92"}, "hirshfeld_charges_e": {"F81": -0.22, "H82": 0.22}, "homo_lumo_gap_eV": {"r²SCAN+rVV10": 9.72, "HSE06-D3(BJ)": 10.73}}, {"state": "the second arriving gas", "is": "a molecule of NH₃", "lengths_Å": {"N83–H84": 1.01}, "stiff_vibrations_per_cm": [1663, 1665, 3449, 3570, 3574], "bonded_neighbours_Å": {"N83": "H85 1.01, H84 1.01, H86 1.01", "H84": "N83 1.01"}, "hirshfeld_charges_e": {"N83": -0.3, "H84": 0.1}, "homo_lumo_gap_eV": {"r²SCAN+rVV10": 6.21, "HSE06-D3(BJ)": 6.75}}, {"state": "the adsorbed complex", "is": "a minimum off the path, the lowest that was found with the gas whole, which may lie at another site", "energy_eV": -1.26, "lengths_Å": {"N83–H82": 1.4, "F81–H82": 1.06, "N83–H84": 1.01, "H85–F80": 1.9, "F81–Ge56": 2.82}, "bonded_neighbours_Å": {"Ge56": "H79 1.54, Ge48 2.45, Ge41 2.45, Ge51 2.49", "F80": "Ge49 1.80", "F81": "H82 1.06", "H82": "F81 1.06", "N83": "H84 1.01, H86 1.02, H85 1.02", "H84": "N83 1.01", "H85": "N83 1.02"}, "hirshfeld_charges_e": {"Ge56": 0.08, "F80": -0.24, "F81": -0.23, "H82": 0.09, "N83": -0.17, "H84": 0.14, "H85": 0.1}, "gap_eV": {"r²SCAN+rVV10": 1.39, "HSE06-D3(BJ)": 1.75}, "dipole_e_Å": 0.21}, {"state": "the path's start", "is": "a minimum", "energy_eV": -0.94, "lengths_Å": {"Ge49–F81": 3.11, "N83–H82": 1.53, "Ge52–H84": 3.8, "F81–H82": 1.0, "N83–H84": 1.02, "Ge49–Ge52": 2.51}}, {"state": "saddle 1", "is": "a saddle", "energy_eV": -0.43, "lengths_Å": {"Ge49–F81": 1.97, "N83–H82": 1.12, "Ge52–H84": 3.7, "F81–H82": 1.35, "N83–H84": 1.03, "Ge49–Ge52": 2.67}, "angles_deg": {"H82–F81–Ge49": 134, "Ge52–Ge49–F81": 82, "F81–H82–N83": 177, "H84–N83–H82": 110, "N83–H84–Ge52": 75, "Ge49–Ge52–H84": 85}, "bonded_neighbours_Å": {"Ge49": "F80 1.81, F81 1.97, Ge42 2.44, Ge41 2.49, Ge52 2.67", "Ge52": "H75 1.57, Ge44 2.44, Ge45 2.47, Ge49 2.67", "F81": "Ge49 1.97", "H82": "N83 1.12", "N83": "H86 1.02, H85 1.02, H84 1.03, H82 1.12", "H84": "N83 1.03"}, "hirshfeld_charges_e": {"Ge49": 0.23, "Ge52": 0.02, "F81": -0.23, "H82": 0.1, "N83": -0.08, "H84": 0.12}, "gap_eV": {"r²SCAN+rVV10": 1.36, "HSE06-D3(BJ)": 1.72}, "dipole_e_Å": 0.72}, {"state": "intermediate 1", "is": "a minimum", "energy_eV": -0.49, "lengths_Å": {"Ge49–F81": 1.86, "N83–H82": 1.07, "Ge52–H84": 3.57, "F81–H82": 1.48, "N83–H84": 1.03, "Ge49–Ge52": 2.92}}, {"state": "saddle 2", "is": "a saddle", "energy_eV": -0.42, "lengths_Å": {"Ge49–F81": 1.83, "N83–H82": 1.06, "Ge52–H84": 3.86, "F81–H82": 1.53, "N83–H84": 1.03, "Ge49–Ge52": 3.38}, "angles_deg": {"H82–F81–Ge49": 120, "Ge52–Ge49–F81": 78, "F81–H82–N83": 166, "H84–N83–H82": 110, "N83–H84–Ge52": 53, "Ge49–Ge52–H84": 66}, "bonded_neighbours_Å": {"Ge49": "F80 1.80, F81 1.83, Ge41 2.44, Ge42 2.45", "Ge52": "H75 1.58, Ge44 2.45, Ge45 2.46", "F81": "Ge49 1.83", "H82": "N83 1.06", "N83": "H86 1.02, H84 1.03, H85 1.04, H82 1.06", "H84": "N83 1.03"}, "hirshfeld_charges_e": {"Ge49": 0.28, "Ge52": -0.09, "F81": -0.22, "H82": 0.12, "N83": -0.06, "H84": 0.14}, "gap_eV": {"r²SCAN+rVV10": 1.41, "HSE06-D3(BJ)": 1.77}, "dipole_e_Å": 0.71}, {"state": "intermediate 2", "is": "a minimum", "energy_eV": -0.59, "lengths_Å": {"Ge49–F81": 1.81, "N83–H82": 1.04, "Ge52–H84": 3.6, "F81–H82": 1.67, "N83–H84": 1.02, "Ge49–Ge52": 4.32}}, {"state": "intermediate 3", "is": "a minimum", "energy_eV": -0.59, "lengths_Å": {"Ge49–F81": 1.8, "N83–H82": 1.04, "Ge52–H84": 2.16, "F81–H82": 1.69, "N83–H84": 1.1, "Ge49–Ge52": 4.32}}, {"state": "saddle 3", "is": "a saddle", "energy_eV": -0.49, "lengths_Å": {"Ge49–F81": 1.78, "N83–H82": 1.02, "Ge52–H84": 1.79, "F81–H82": 1.85, "N83–H84": 1.36, "Ge49–Ge52": 4.3}, "angles_deg": {"H82–F81–Ge49": 145, "Ge52–Ge49–F81": 58, "F81–H82–N83": 142, "H84–N83–H82": 102, "N83–H84–Ge52": 169, "Ge49–Ge52–H84": 69}, "imaginary_wavenumber_per_cm": 765, "stiff_vibrations_per_cm": [1623, 1647, 1960, 3375, 3508, 3570], "bonded_neighbours_Å": {"Ge49": "F80 1.77, F81 1.78, Ge41 2.44, Ge42 2.44", "Ge52": "H75 1.56, H84 1.79, Ge44 2.46, Ge45 2.46", "F81": "Ge49 1.78", "H82": "N83 1.02", "N83": "H85 1.01, H86 1.02, H82 1.02", "H84": "Ge52 1.79"}, "hirshfeld_charges_e": {"Ge49": 0.32, "Ge52": 0.0, "F81": -0.23, "H82": 0.12, "N83": -0.14, "H84": 0.02}, "gap_eV": {"r²SCAN+rVV10": 1.45, "HSE06-D3(BJ)": 1.81}, "dipole_e_Å": 0.46}, {"state": "the path's end", "is": "a minimum", "energy_eV": -0.95, "lengths_Å": {"Ge49–F81": 1.76, "N83–H82": 1.02, "Ge52–H84": 1.53, "F81–H82": 2.02, "N83–H84": 2.74, "Ge49–Ge52": 4.23}, "stiff_vibrations_per_cm": [1647, 1665, 2061, 2140, 3428, 3551, 3559], "bonded_neighbours_Å": {"Ge49": "F81 1.76, F80 1.77, Ge41 2.44, Ge42 2.45", "Ge52": "H84 1.53, H75 1.54, Ge44 2.43, Ge45 2.44", "F81": "Ge49 1.76", "H82": "N83 1.02", "N83": "H85 1.01, H86 1.01, H82 1.02", "H84": "Ge52 1.53"}, "hirshfeld_charges_e": {"Ge49": 0.33, "Ge52": 0.1, "F81": -0.22, "H82": 0.08, "N83": -0.27, "H84": -0.06}, "gap_eV": {"r²SCAN+rVV10": 1.47, "HSE06-D3(BJ)": 1.84}, "dipole_e_Å": 0.0}, {"state": "the surface after the step", "is": "a minimum", "lengths_Å": {"Ge49–F81": 1.75, "Ge52–H84": 1.53, "Ge49–Ge52": 4.24}, "stiff_vibrations_per_cm": [2067, 2132], "bonded_neighbours_Å": {"Ge49": "F81 1.75, F80 1.77, Ge41 2.44, Ge42 2.44", "Ge52": "H84 1.53, H75 1.54, Ge45 2.43, Ge44 2.43", "F81": "Ge49 1.75", "H84": "Ge52 1.53"}, "hirshfeld_charges_e": {"Ge49": 0.33, "Ge52": 0.11, "F81": -0.24, "H84": -0.05}, "gap_eV": {"r²SCAN+rVV10": 1.46, "HSE06-D3(BJ)": 1.83}, "band_edges_from_the_vacuum_eV": {"r²SCAN+rVV10": {"highest_filled": -5.26, "lowest_empty": -3.79}, "HSE06-D3(BJ)": {"highest_filled": -5.45, "lowest_empty": -3.62}}, "dipole_e_Å": -0.27}, {"state": "the leaving gas", "is": "a molecule of NH₃", "lengths_Å": {"N83–H82": 1.01}, "stiff_vibrations_per_cm": [1661, 1662, 3443, 3564, 3565], "bonded_neighbours_Å": {"H82": "N83 1.01", "N83": "H86 1.01, H85 1.01, H82 1.01"}, "hirshfeld_charges_e": {"H82": 0.1, "N83": -0.3}, "homo_lumo_gap_eV": {"r²SCAN+rVV10": 6.21, "HSE06-D3(BJ)": 6.76}}]}, "structures": {"about": "Positions in Å of the reacting groups and the atoms that hold them, with the vacuum along +z. The minima and saddles are r²SCAN+rVV10's. The slab is periodic in its plane, so two bonded atoms may be printed a cell apart.", "the path's start": "Ge41 4.31 4.16 14.00; Ge42 7.17 7.03 14.07; Ge44 7.00 1.49 14.00; Ge45 9.83 4.32 14.06; Ge49 6.19 5.10 15.25; Ge52 7.96 3.33 15.29; H75 8.28 2.88 16.73; F80 5.60 5.46 16.87; F81 8.50 5.66 17.26; H82 9.05 5.06 17.85; N83 9.90 4.12 18.69; H84 10.52 3.60 18.09; H85 9.32 3.44 19.18; H86 10.46 4.60 19.38", "saddle 1": "Ge41 4.34 4.16 14.03; Ge42 7.16 7.03 14.02; Ge44 7.00 1.49 14.03; Ge45 9.78 4.28 14.05; Ge49 6.04 5.35 15.40; Ge52 7.86 3.39 15.31; H75 8.36 2.87 16.70; F80 4.69 6.26 16.20; F81 6.85 5.64 17.18; H82 8.05 5.38 17.72; N83 9.03 5.13 18.21; H84 9.81 5.50 17.65; H85 9.11 4.12 18.23; H86 9.07 5.52 19.14", "saddle 2": "Ge41 4.23 4.10 14.00; Ge42 7.19 7.06 13.99; Ge44 7.05 1.52 14.08; Ge45 9.77 4.22 14.06; Ge49 5.60 5.69 15.25; Ge52 7.99 3.30 15.48; H75 8.88 2.45 16.47; F80 4.35 6.95 15.52; F81 5.81 5.55 17.06; H82 7.21 5.67 17.68; N83 8.25 5.61 17.90; H84 8.72 6.46 17.57; H85 8.57 4.81 17.32; H86 8.43 5.44 18.88", "saddle 3": "Ge41 4.22 4.13 13.98; Ge42 7.19 7.09 13.99; Ge44 7.06 1.51 14.08; Ge45 9.81 4.23 14.04; Ge49 5.55 5.75 15.21; Ge52 8.59 2.73 15.56; H75 9.70 1.63 15.65; F80 4.39 6.93 15.84; F81 6.11 5.17 16.80; H82 7.56 5.06 17.96; N83 8.43 4.55 18.11; H84 8.42 3.66 17.09; H85 8.43 4.12 19.03; H86 9.23 5.17 18.01", "the path's end": "Ge41 4.22 4.13 13.98; Ge42 7.20 7.09 14.04; Ge44 7.01 1.44 14.01; Ge45 9.86 4.30 14.07; Ge49 5.53 5.76 15.23; Ge52 8.51 2.76 15.39; H75 9.48 1.78 16.08; F80 4.35 6.97 15.72; F81 5.95 5.17 16.84; H82 7.71 5.54 17.76; N83 8.72 5.64 17.77; H84 7.71 3.46 16.48; H85 9.11 4.78 18.14; H86 8.95 6.37 18.44"}, "run_times": ["search for the step's paths with the learned potential PET-MAD and D3(BJ) (86 atoms): 4,470 s on 16 vCPUs (AMD EPYC).", "starts for a second search with the learned potential PET-MAD and D3(BJ) (86 atoms): 280 s on 8 vCPUs (AMD EPYC).", "searches for saddles and their ends with a learned potential, and not DFT (86 atoms): 132 s on one shared H100.", "single points on a second search's paths with the learned potential PET-MAD and D3(BJ) (86 atoms): 130 s on 4 vCPUs (AMD EPYC).", "search for the lowest product with the learned potential PET-MAD and D3(BJ), 2 runs (82 to 86 atoms): 185 to 350 s each on 16 vCPUs (AMD EPYC).", "first guesses at the step's saddles with the learned potential PET-MAD and D3(BJ) (82 atoms): 313 s on 16 vCPUs (AMD EPYC).", "relaxations with a learned potential, and not DFT (82 atoms): 29 s on one shared H100.", "checks of the proposed structures with the learned potential PET-MAD and D3(BJ) (82 atoms): 19 s on 8 vCPUs (AMD EPYC).", "single points of a molecule or a capped cluster in HSE06-D3(BJ), ωB97M-V, r²SCAN+rVV10, in a triple-zeta basis, in PySCF (23 atoms): 297 s on 16 vCPUs (AMD EPYC).", "single points of a molecule or a capped cluster in HSE06-D3(BJ), ωB97M-V, r²SCAN+rVV10, in a triple-zeta basis, in PySCF, 3 runs (2 to 4 atoms): 8 to 16 s each on 8 vCPUs (AMD EPYC).", "single points of a molecule or a capped cluster in HSE06-D3(BJ), ωB97M-V, r²SCAN+rVV10, in a triple-zeta basis, in PySCF, 6 runs (25 to 29 atoms): 286 to 521 s each on 32 vCPUs (AMD EPYC)."]}